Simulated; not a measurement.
{"formula": "RbAuH", "space_group": "Cmmm", "property": "Bader charges", "method": {"name": "r²SCAN+rVV10, with Bader's analysis of the density", "program": "our DFT code", "known_error": "In our tests on over 100 crystals, our DFT code's and VASP's mean charges of an element differed by 0.01 e in the median, and by about 0.3 e at most, in perchlorates, where our DFT code's match a calculation with all the electrons."}, "notes": ["A Bader charge is not an oxidation state: in a salt it's usually smaller, and in an alloy it also counts how the atoms share the space.", "Our own script averages the atoms' charges, and gives any maximum of the density on a bond between two like atoms of a non-metal or metalloid to those atoms.", "The values leave out spin–orbit coupling."], "caution": "The crystal's structure or ground state is in some doubt; see the notes after the results.", "values": {"mean_charges_e": {"Rb": 0.79, "Au": -0.44, "H": -0.35}, "mean_basin_volumes_Å3": {"Rb": 26.8, "Au": 34.9, "H": 9.0}}, "structure": {"cell": {"a": 8.377, "b": 8.582, "c": 3.934}, "sites": [["Rb", "4i", 0, 0.2074, 0], ["Au", "4h", 0.3434, 0, 0.5], ["H", "4h", 0.1429, 0, 0.5]], "relaxed_in": "r²SCAN+rVV10", "starting_structure": "a calculated one from the Alexandria database"}, "ground_state": {"method": "r²SCAN+rVV10", "program": "our DFT code", "energy_above_hull_meV_per_atom": 42, "magnetic_order": "none"}, "notes_on_the_results": {"notes": ["The remaining notes are on the crystal's structure and ground state.", "The crystal's relaxation began in space group P2/m with 6 atoms in the primitive cell, and ended within 0.03 Å of the higher symmetry of space group Cmmm.", "In r²SCAN+rVV10, a gap as narrow as this crystal's is often half the real one, or less."]}, "run_times": {"this_property": ["Our DFT code, r²SCAN+rVV10 single point with Bader charges (6 atoms, 280 k-points): 27 s on 4 vCPUs (Intel Xeon)."]}}